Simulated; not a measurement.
{"formula": "Rb4ThO4", "space_group": "C2/m", "property": "orbital make-up of the electronic states", "method": {"name": "r²SCAN, with Löwdin's projections of the states", "program": "our DFT code", "known_error": "In our tests on 61 crystals, our DFT code and VASP agreed within 0.05 eV on a centre and 1 point on a share nine times in ten, but another choice of orbitals often changes a share by 10 to 60% of itself, and typically moves a centre by 0.1 eV, or by 0.3 for an early metal's d and 0.7 for a metal's p."}, "notes": ["Our DFT code projects the states on free atoms' orbitals, made orthogonal by Löwdin's method, and our own script averages over energy, so counts and shares are approximate.", "A shell's centre is the mean energy of the middle 80% of its filled states, over all its element's atoms, and its marks are the means around their 10% and 90% points. Its count includes its share of the bonds, so a formally empty shell has one too.", "What a shell has below the lowest energy that is counted, as in the 2s bands of N, O and F, is left out, so its count can be short.", "Energies are from the valence-band top, and states are counted down to −12 eV, or −17 for Rb 4p. A shell may have gaps between its marks, so its centre is a mean and needn't be a level. Weight in a distant band can pull a mark far out, and the centre too.", "The shares of the highest filled and the lowest empty state are means over any states that are degenerate with them. Those within 0.3 eV can differ, since a flatter band nearby can outweigh that state.", "In reality the 5f states of Th are much changed by spin–orbit coupling and by correlation, which are left out, so their figures are only a rough guide.", "The d shell of Th is wide enough to take in part of the neighbours' states, so its weight in the filled states can be too high.", "The f shell of Th is empty in the free atom, so its count is mixed in from other states, and its weight in the filled states depends much on the projection.", "These states are calculated without spin–orbit coupling, which would split Rb 4p, Th 5f and Th 6d.", "The remaining notes are on the crystal's structure and ground state.", "The gap in r²SCAN is typically 20 to 30% too narrow, by our tests.", "With spin–orbit coupling a gap in r²SCAN is usually too narrow, so it needn't be nearer the real one than the gap without."], "caution": "Some of these results are doubtful; see the notes after them.", "structure": {"cell": {"a": 13.322, "b": 3.793, "c": 9.52, "beta": 120.59}, "sites": [["Rb", "4i", 0.2072, 0, 0.8162], ["Rb", "4i", 0.3834, 0, 0.5996], ["Th", "2a", 0, 0, 0], ["O", "4i", 0.1682, 0, 0.2499], ["O", "4i", 0.4306, 0, 0.0844]], "relaxed_in": "r²SCAN", "starting_structure": "a calculated one from the Alexandria database"}, "values": {"filled_shells": {"Rb 4p": {"electrons_per_atom": 5.9, "centre_eV": -10.74, "lower_mark_eV": -11.3, "upper_mark_eV": -10.4}, "Th 6d": {"electrons_per_atom": 1.5, "centre_eV": -1.79, "lower_mark_eV": -3.3, "upper_mark_eV": -0.9}, "Th 5f": {"electrons_per_atom": 0.7, "centre_eV": -0.85, "lower_mark_eV": -1.7, "upper_mark_eV": -0.2}, "O 2p": {"electrons_per_atom": 5.1, "centre_eV": -1.08, "lower_mark_eV": -2.1, "upper_mark_eV": -0.4}}, "shares_within_0.3_eV_of_the_valence_band_top_percent": {"O 2p": 84, "Th 5f": 5, "the rest": 11}, "shares_within_0.3_eV_of_the_conduction_band_bottom_percent": {"O 2p": 8, "Th 5f": 1, "the rest": 91}, "shares_of_the_highest_filled_state_percent": {"O 2p": 85, "Th 5f": 3, "the rest": 12}, "shares_of_the_lowest_empty_state_percent": {"O 2p": 5, "the rest": 95}}, "ground_state": {"method": "r²SCAN", "program": "our DFT code", "energy_above_hull_meV_per_atom": 15, "magnetic_order": "none"}, "notes_on_the_results": {"notes": ["The highest energy at which Rb 4p holds most of the states is −10.22 eV, and the next band begins 7.65 eV above that.", "The rest of the states lies in shells that aren't named, such as most elements' outer s, or in no orbital, as between the atoms. At the conduction-band bottom it is so large that the named shells are a poor description. Most metals' empty p shells aren't projected on, so their neighbours' counts and shares take in part of that weight."]}, "run_times": {"this_property": ["Our DFT code, r²SCAN single point with density of states (9 atoms, 7×7×7 k-mesh, 16×16×16 k-mesh for the density of states): 2.0 min on 16 vCPUs (Intel Xeon)."]}}